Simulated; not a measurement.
{"formula": "V4FeRu5", "space_group": "P4/mmm", "property": "Bader charges", "method": {"name": "r²SCAN, with Bader's analysis of the density", "program": "our DFT code", "known_error": "In our tests on over 100 crystals, our DFT code's and VASP's mean charges of an element differed by 0.01 e in the median, and by about 0.3 e at most, in perchlorates, where our DFT code's match a calculation with all the electrons."}, "notes": ["Sites are numbered by element in the order of the structure's list, and are given only where an element's atoms differ by 0.05 e or more.", "A Bader charge is not an oxidation state: in a salt it's usually smaller, and in an alloy it also counts how the atoms share the space.", "Our own script averages the atoms' charges, and gives any maximum of the density on a bond between two like atoms of a non-metal or metalloid to those atoms.", "Electrons between the atoms, as in an electride, count as an atom's unless the density has a maximum there.", "The remaining notes are on the crystal's structure and ground state.", "r²SCAN puts the magnetic metals Cr, Fe and Co too low in energy beside many of their compounds, so one that has been made can seem unstable, most of all where that element is among its competing phases.", "r²SCAN can give a metal moments that are too large, or that the real one lacks, and can choose the wrong order."], "structure": {"cell": {"a": 3, "c": 14.861}, "sites": [["V", "2g", 0, 0, 0.1945], ["V", "2g", 0, 0, 0.399], ["Fe", "1a", 0, 0, 0], ["Ru", "1d", 0.5, 0.5, 0.5], ["Ru", "2h", 0.5, 0.5, 0.1022], ["Ru", "2h", 0.5, 0.5, 0.3004]], "relaxed_in": "r²SCAN", "starting_structure": "a calculated one from the Alexandria database"}, "values": {"mean_charges_e": {"V": 1.13, "Fe": 0.49, "Ru": -1.01}, "charges_of_unlike_sites_e": {"Ru1": -1.11, "Ru2": -0.88, "Ru3": -1.09}, "mean_basin_volumes_Å3": {"V": 9.2, "Fe": 10.6, "Ru": 17.3}}, "ground_state": {"method": "r²SCAN", "program": "our DFT code", "energy_above_hull_meV_per_atom": 8, "magnetic_order": "ferrimagnetic"}, "run_times": {"this_property": ["Our DFT code, r²SCAN single point with Bader charges (10 atoms, 676 k-points, spin-polarised): 94 s on 4 vCPUs (AMD EPYC)."]}}